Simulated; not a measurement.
{"formula": "C16H14N2O4S", "space_group": "P2_1", "property": "electric field gradients and quadrupole couplings", "method": {"name": "r²SCAN+rVV10", "program": "dft", "known_error": "In our tests on 74 crystals, 83 quadrupole couplings of various elements lay typically 10% from the measured ones, and within 25% four times in five, though small ones can be far off."}, "notes": ["The gradients are for atoms at rest. Vzz is the tensor's principal value of largest size. A coupling is the size of eQVzz/h, for the isotope's tabulated quadrupole moment Q (Stone, IAEA, INDC(NDS)-0833, 2021). A site's number counts its element's sites in the structure's order.", "Our tests had no ²H, and no ¹⁴N in a molecule. Where water or a CH₃, NH₃ or NH₄ group turns, a measured coupling is an average, and can be far smaller.", "The remaining notes are on the crystal's structure and ground state.", "In a crystal of molecules, the gap in r²SCAN+rVV10 was typically 35 to 45% narrower than by G₀W₀ in our tests."], "structure": {"cell": {"a": 5.629, "b": 8.114, "c": 15.77, "beta": 89.9}, "sites": [["C", "2a", -0.0091, 0, 0.0351], ["C", "2a", 0.042, 0.8289, 0.5177], ["C", "2a", 0.0354, 0.728, 0.2665], ["C", "2a", 0.0645, 0.086, 0.1066], ["C", "2a", 0.1299, 0.0061, 0.9623], ["C", "2a", 0.1354, 0.5779, 0.288], ["C", "2a", 0.1477, 0.8741, 0.2913], ["C", "2a", 0.2506, 0.7777, 0.5655], ["C", "2a", 0.2756, 0.1758, 0.1067], ["C", "2a", 0.3422, 0.0949, 0.9605], ["C", "2a", 0.3474, 0.5709, 0.3338], ["C", "2a", 0.3618, 0.8674, 0.3362], ["C", "2a", 0.4129, 0.1789, 0.0338], ["C", "2a", 0.4463, 0.4108, 0.3578], ["C", "2a", 0.4605, 0.7176, 0.3571], ["C", "2a", 0.4924, 0.0996, 0.8822], ["H", "2a", 0.1309, 0.2323, 0.7676], ["H", "2a", 0.0749, 0.9392, 0.9061], ["H", "2a", 0.0471, 0.4647, 0.2698], ["H", "2a", 0.1566, 0.1265, 0.2978], ["H", "2a", 0.1729, 0.4301, 0.9633], ["H", "2a", 0.1986, 0.7008, 0.6193], ["H", "2a", 0.3341, 0.2403, 0.1632], ["H", "2a", 0.3716, 0.7075, 0.525], ["H", "2a", 0.3239, 0.5665, 0.1035], ["H", "2a", 0.3735, 0.2151, 0.6086], ["H", "2a", 0.4251, 0.0152, 0.8341], ["H", "2a", 0.4214, 0.7473, 0.9666], ["H", "2a", 0.4496, 0.9809, 0.3542], ["H", "2a", 0.497, 0.2238, 0.8553], ["O", "2a", 0.1741, 0.7576, 0.7828], ["O", "2a", 0.3042, 0.4709, 0.8136], ["O", "2a", 0.3586, 0.9277, 0.5934], ["O", "2a", 0.3688, 0.2757, 0.3387], ["N", "2a", 0.0515, 0.0312, 0.2776], ["N", "2a", 0.1224, 0.376, 0.5184], ["S", "2a", 0.1169, 0.5884, 0.8026]], "relaxed_in": "r²SCAN+rVV10", "starting_structure": "a measured one from the Crystallography Open Database"}, "values": {"sites": {"C1": {"Vzz_1e21_V_per_m2": 3.28, "asymmetry": 0.22}, "C2": {"Vzz_1e21_V_per_m2": -3.61, "asymmetry": 0.05}, "C3": {"Vzz_1e21_V_per_m2": 2.33, "asymmetry": 0.38}, "C4": {"Vzz_1e21_V_per_m2": -2.1, "asymmetry": 0.19}, "C5": {"Vzz_1e21_V_per_m2": 2.75, "asymmetry": 0.05}, "C6": {"Vzz_1e21_V_per_m2": 3.54, "asymmetry": 0.11}, "C7": {"Vzz_1e21_V_per_m2": -3.36, "asymmetry": 0.3}, "C8": {"Vzz_1e21_V_per_m2": 4.07, "asymmetry": 0.73}, "C9": {"Vzz_1e21_V_per_m2": 3.06, "asymmetry": 0.18}, "C10": {"Vzz_1e21_V_per_m2": 3.58, "asymmetry": 0.15}, "C11": {"Vzz_1e21_V_per_m2": -1.62, "asymmetry": 0.77}, "C12": {"Vzz_1e21_V_per_m2": 2.36, "asymmetry": 0.37}, "C13": {"Vzz_1e21_V_per_m2": 2.73, "asymmetry": 0.06}, "C14": {"Vzz_1e21_V_per_m2": -3.7, "asymmetry": 0.74}, "C15": {"Vzz_1e21_V_per_m2": 3.56, "asymmetry": 0.16}, "C16": {"Vzz_1e21_V_per_m2": 0.86, "asymmetry": 0.3}, "H1": {"Vzz_1e21_V_per_m2": 2.87, "asymmetry": 0.07, "isotope": "2H", "quadrupole_coupling_size_MHz": 0.198, "highest_NQR_line_MHz": 0.152}, "H2": {"Vzz_1e21_V_per_m2": 2.81, "asymmetry": 0.06, "isotope": "2H", "quadrupole_coupling_size_MHz": 0.194, "highest_NQR_line_MHz": 0.149}, "H3": {"Vzz_1e21_V_per_m2": 2.77, "asymmetry": 0.05, "isotope": "2H", "quadrupole_coupling_size_MHz": 0.191, "highest_NQR_line_MHz": 0.146}, "H4": {"Vzz_1e21_V_per_m2": 2.96, "asymmetry": 0.21, "isotope": "2H", "quadrupole_coupling_size_MHz": 0.204, "highest_NQR_line_MHz": 0.164}, "H5": {"Vzz_1e21_V_per_m2": 2.84, "asymmetry": 0.05, "isotope": "2H", "quadrupole_coupling_size_MHz": 0.196, "highest_NQR_line_MHz": 0.15}, "H6": {"Vzz_1e21_V_per_m2": 2.6, "asymmetry": 0.06, "isotope": "2H", "quadrupole_coupling_size_MHz": 0.179, "highest_NQR_line_MHz": 0.137}, "H7": {"Vzz_1e21_V_per_m2": 2.8, "asymmetry": 0.07, "isotope": "2H", "quadrupole_coupling_size_MHz": 0.194, "highest_NQR_line_MHz": 0.149}, "H8": {"Vzz_1e21_V_per_m2": 2.63, "asymmetry": 0.07, "isotope": "2H", "quadrupole_coupling_size_MHz": 0.182, "highest_NQR_line_MHz": 0.139}, "H9": {"Vzz_1e21_V_per_m2": 2.8, "asymmetry": 0.04, "isotope": "2H", "quadrupole_coupling_size_MHz": 0.194, "highest_NQR_line_MHz": 0.147}, "H10": {"Vzz_1e21_V_per_m2": 2.82, "asymmetry": 0.04, "isotope": "2H", "quadrupole_coupling_size_MHz": 0.195, "highest_NQR_line_MHz": 0.148}, "H11": {"Vzz_1e21_V_per_m2": 2.78, "asymmetry": 0.04, "isotope": "2H", "quadrupole_coupling_size_MHz": 0.192, "highest_NQR_line_MHz": 0.146}, "H12": {"Vzz_1e21_V_per_m2": 2.83, "asymmetry": 0.06, "isotope": "2H", "quadrupole_coupling_size_MHz": 0.196, "highest_NQR_line_MHz": 0.15}, "H13": {"Vzz_1e21_V_per_m2": 2.84, "asymmetry": 0.08, "isotope": "2H", "quadrupole_coupling_size_MHz": 0.196, "highest_NQR_line_MHz": 0.151}, "H14": {"Vzz_1e21_V_per_m2": 2.72, "asymmetry": 0.03, "isotope": "2H", "quadrupole_coupling_size_MHz": 0.188, "highest_NQR_line_MHz": 0.142}, "O1": {"Vzz_1e21_V_per_m2": 11.8, "asymmetry": 0.17, "isotope": "17O", "quadrupole_coupling_size_MHz": 7.31, "highest_NQR_line_MHz": 2.18}, "O2": {"Vzz_1e21_V_per_m2": 11.4, "asymmetry": 0.17, "isotope": "17O", "quadrupole_coupling_size_MHz": 7.09, "highest_NQR_line_MHz": 2.11}, "O3": {"Vzz_1e21_V_per_m2": 17.1, "asymmetry": 0.43, "isotope": "17O", "quadrupole_coupling_size_MHz": 10.6, "highest_NQR_line_MHz": 3.08}, "O4": {"Vzz_1e21_V_per_m2": -13.7, "asymmetry": 0.26, "isotope": "17O", "quadrupole_coupling_size_MHz": 8.46, "highest_NQR_line_MHz": 2.51}, "N1": {"Vzz_1e21_V_per_m2": -8.9, "asymmetry": 0.41, "Vzz_axis": "at 75° to the line to its nearest atom, an H", "isotope": "14N", "quadrupole_coupling_size_MHz": 4.4, "highest_NQR_line_MHz": 3.74}, "N2": {"Vzz_1e21_V_per_m2": -8.35, "asymmetry": 0.22, "Vzz_axis": "towards a neighbouring C", "isotope": "14N", "quadrupole_coupling_size_MHz": 4.13, "highest_NQR_line_MHz": 3.32}, "S": {"Vzz_1e21_V_per_m2": 5.19, "asymmetry": 0.13, "isotope": "33S", "quadrupole_coupling_size_MHz": 8.71, "highest_NQR_line_MHz": 4.37}}}, "ground_state": {"method": "r²SCAN+rVV10", "program": "dft", "energy_above_hull_meV_per_atom": 250, "magnetic_order": "none"}, "notes_on_the_results": {"notes": ["By Löwdin's projections, N1's p orbital along the axis of Vzz holds 1.70 electrons, and the two across it 1.26 each on average; N2's p orbital along the axis of Vzz holds 1.50 electrons, and the two across it 1.10 each on average. These counts move charge from anions to cations, so they compare only between sites with like neighbours, and to about 0.03 electron. In our tests such counts followed large changes of a gradient, but not always those of about 10%.", "The remaining notes are on the crystal's structure and ground state.", "Its volume ends 7% smaller than in the measured structure from which it began. The calculation leaves out thermal and zero-point expansion."]}, "run_times": {"this_property": ["r²SCAN+rVV10 single point with electric field gradients (74 atoms, 60 k-points): 70 s on 16 vCPUs (Intel Xeon).", "r²SCAN+rVV10 single point (74 atoms, 60 k-points): 63 s on 16 vCPUs (Intel Xeon).", "Together these used 35 vCPU-minutes."]}}